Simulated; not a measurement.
{"formula": "Sr2MgIn4Al3", "space_group": "P-4m2", "property": "electric field gradients and quadrupole couplings", "method": {"name": "r²SCAN", "program": "dft", "known_error": "In our tests on 74 crystals, 83 quadrupole couplings of various elements lay typically 10% from the measured ones, and within 25% four times in five, though small ones can be far off."}, "notes": ["The gradients are for atoms at rest. Vzz is the tensor's principal value of largest size. A coupling is the size of eQVzz/h, for the isotope's tabulated quadrupole moment Q (Stone, IAEA, INDC(NDS)-0833, 2021). A site's number counts its element's sites in the structure's order.", "Spin–orbit coupling is left out, which can move the gradients at and beside In. In our tests it moved some heavy elements' by next to nothing, and Bi's in Bi₂Se₃ by over half."], "caution": "Some of these results are doubtful; see the notes after them.", "values": {"sites": {"Sr": {"Vzz_1e21_V_per_m2": 2.06, "asymmetry": 0.7, "isotope": "87Sr", "quadrupole_coupling_size_MHz": 15.2, "highest_NQR_line_MHz": 2.42}, "Mg": {"Vzz_1e21_V_per_m2": -1.06, "asymmetry": 0.0, "isotope": "25Mg", "quadrupole_coupling_size_MHz": 5.12, "highest_NQR_line_MHz": 1.54}, "In1": {"Vzz_1e21_V_per_m2": -9.97, "asymmetry": 0.0, "isotope": "115In", "quadrupole_coupling_size_MHz": 186, "highest_NQR_line_MHz": 31.0}, "In2": {"Vzz_1e21_V_per_m2": -11.4, "asymmetry": 0.0, "isotope": "115In", "quadrupole_coupling_size_MHz": 214, "highest_NQR_line_MHz": 35.6}, "In3": {"Vzz_1e21_V_per_m2": 4.11, "asymmetry": 0.37, "isotope": "115In", "quadrupole_coupling_size_MHz": 76.7, "highest_NQR_line_MHz": 12.6}, "Al1": {"Vzz_1e21_V_per_m2": -0.6, "asymmetry": 0.0, "Vzz_axis": "along c", "isotope": "27Al", "quadrupole_coupling_size_MHz": 2.11, "highest_NQR_line_MHz": 0.633}, "Al2": {"Vzz_1e21_V_per_m2": -0.81, "asymmetry": 0.09, "Vzz_axis": "along c (towards a neighbouring In)", "isotope": "27Al", "quadrupole_coupling_size_MHz": 2.86, "highest_NQR_line_MHz": 0.858}}}, "structure": {"cell": {"a": 4.655, "c": 11.879}, "sites": [["Sr", "2g", 0, 0.5, 0.2561], ["Mg", "1a", 0, 0, 0], ["In", "1c", 0.5, 0.5, 0.5], ["In", "1d", 0, 0, 0.5], ["In", "2g", 0, 0.5, 0.8608], ["Al", "1b", 0.5, 0.5, 0], ["Al", "2g", 0, 0.5, 0.6355]], "relaxed_in": "r²SCAN", "starting_structure": "a calculated one from the Alexandria database"}, "ground_state": {"method": "r²SCAN", "program": "dft", "energy_above_hull_meV_per_atom": 31, "magnetic_order": "none"}, "notes_on_the_results": {"notes": ["By Löwdin's projections, Al1's p orbital along the axis of Vzz holds 0.76 electrons, and the two across it 0.77 each on average; Al2's p orbital along the axis of Vzz holds 0.73 electrons, and the two across it 0.73 each on average. These counts move charge from anions to cations, so they compare only between sites with like neighbours, and to about 0.03 electron. In our tests an imbalance of under 0.2 electron followed the gradient poorly.", "At Sr, Mg, In1, In2 and In3, a coarser mesh of k-points may change the gradient by up to a quarter, or by 0.04 × 10²¹ V/m² where it is small."]}, "run_times": {"this_property": ["r²SCAN single point with electric field gradients, 2 runs (10 atoms): 12 s (726 k-points) and 17 s (1,568 k-points) on 16 vCPUs (AMD EPYC).", "r²SCAN single point (10 atoms, 384 k-points): 36 s on 4 vCPUs (AMD EPYC).", "Together these used 10 vCPU-minutes."]}}